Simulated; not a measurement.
{"formula": "Au2InSb", "space_group": "Pm", "property": "plasma frequency and Fermi velocity", "method": {"name": "r²SCAN", "program": "The DFT code and BoltzTraP2 26.3.1", "known_error": "In our tests on 28 metals, its plasma frequencies missed the measured ones by 13% in the median and were mostly too high, most of all in the magnets Fe and FeSn, at 1.7 and 2.6 times the measured."}, "notes": ["BoltzTraP2 interpolated the bands from 1650 irreducible k-points. The sums over the Fermi surface are at 300 K, without spin–orbit coupling. The plasma frequency is Drude's, unscreened. All electrons are taken to have one mean free path λ, which isn't calculated. Correlations that make electrons heavier are left out."], "values": {"plasma_frequency_eV": 7.37, "rms_fermi_velocity_1e5_m_per_s": 10.9, "resistivity_times_mean_free_path_1e-16_ohm_m2": 10.5, "lowest_plasma_frequency_eV": 6.53, "highest_plasma_frequency_eV": 7.87, "resistivity_times_mean_free_path_along_best_axis_1e-16_ohm_m2": 9.45, "resistivity_times_mean_free_path_along_worst_axis_1e-16_ohm_m2": 12.8}, "structure": {"cell": {"a": 4.158, "b": 3.896, "c": 5.609, "beta": 103.61}, "sites": [["Au", "1a", 0, 0, 0], ["Au", "1b", 0.3376, 0.5, 0.3968], ["In", "1a", 0.8559, 0, 0.4842], ["Sb", "1b", 0.4761, 0.5, 0.9133]], "relaxed_in": "r²SCAN", "starting_structure": "a calculated one from the Alexandria database"}, "ground_state": {"method": "r²SCAN", "program": "dft", "energy_above_hull_meV_per_atom": 43, "magnetic_order": "none"}, "notes_on_the_results": {"notes": ["The plasma frequency is 7.87 eV at 15° from [10−1], 7.64 along b and 6.53 at 2° from [101], with a root mean square of 7.37. On their own k-mesh, these sums have 0.39 states per eV and atom at the Fermi level.", "The resistivity times λ is 9.45 × 10⁻¹⁶ Ω m² along b, 9.81 at 21° from [10−1] and 12.8 at 4° from [101], with a harmonic mean of 10.5.", "The remaining notes are on the crystal's structure and ground state.", "The crystal lies 43 meV per atom above another structure of this formula, one built by analogy with a form of Pt₂InSb, in space group P-6m2."]}, "run_times": {"this_property": ["r²SCAN single point with band energies, 3 runs (4 atoms, 490 k-points): from 22 s (bands at 226 k-points) to 46 s (bands at 320 k-points) on 4 vCPUs (Intel Xeon), summing to 95 s.", "r²SCAN single point with band energies, 2 runs (4 atoms, 490 k-points): 11 s (bands at 1,650 k-points) and 19 s (bands at 630 k-points) on 16 vCPUs.", "BoltzTraP2, band interpolation and Boltzmann transport, 3 runs (4 atoms, 5 bands): from 11 s (226 irreducible k-points) to 17 s (1,650 irreducible k-points) on 4 vCPUs (Intel Xeon), summing to 41 s.", "Together these used 17 vCPU-minutes."]}}